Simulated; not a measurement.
{"formula": "YPt3Ga4", "space_group": "P4/mmm", "property": "optical response and colour of a metal", "method": {"name": "r²SCAN", "program": "dft", "known_error": "In our tests on 21 metals, its reflectance near 633 nm missed the measured one by 4 percentage points in the median, but by 19 to 28 in copper, TiN and AuAl₂, and in an earlier test by 38 in VN."}, "notes": ["The spectrum is that of independent particles, without local fields or spin–orbit coupling. The free electrons' damping isn't calculated, but taken as 0.1 eV. The transitions between bands are smeared by 0.1 eV, and their lifetimes, which would smooth peaks and dips, are left out.", "A reflectance is a flat surface's at normal incidence, and the colour is that of its mirror reflection in daylight. They and ε are means over polarisations. The film is free-standing and has that mean ε, and the sunlight is AM1.5G. The sphere is far smaller than the wavelength, and a value for a range is a mean over photon energy. The dip is the lowest clear local minimum from 390 to 750 nm, and its place is only rough.", "The lowest plasmon is taken as the first energy at which ε₁ rises through zero with an ε₂ under 2, or under 5 if that zero is sharp. The strongest peak of energy loss can lie far higher. Over 8 eV ε₁ often grazes zero, so the plasmon can be many eV wide, and another zero could have counted. Its energy hasn't been tested against measurement."], "values": {"unscreened_plasma_energy_of_free_electrons_eV": 6.06, "least_unscreened_plasma_energy_over_polarisations_eV": 5.17, "polarisation_of_plasmon_and_onset": "across c", "lowest_plasmon_eV": 15.0, "interband_onset_eV": null, "reflectance_percent": {"450 nm": 40, "550 nm": 60, "633 nm": 71, "650 nm": 72}, "permittivity_at_633_nm": {"ε1": -12, "ε2": 10}, "dip_in_reflectance": {"wavelength_nm": 420, "reflectance_percent": 36}, "interband_ε2": {"0.5 eV": 102, "0.75 eV": 60, "1 eV": 33, "1.25 eV": 22, "1.5 eV": 13, "2 eV": 9.2, "3 eV": 8.7, "5 eV": 6.2}, "plasmonic_quality_−ε1/ε2_at_633_nm": 1.2, "colour_CIELAB": {"L*": 82, "a*": 2, "b*": 19, "C*": 19}, "sunlight_absorbed_by_an_opaque_piece_percent": 30, "daylight_through_a_10_nm_film_percent": 41, "width_of_hyperbolic_range_eV": 0.0, "absorption_of_a_small_sphere_in_water_um2_per_um3": {"400 to 700 nm": 26, "700 to 1350 nm": 3.5}, "mean_interband_ε2_from_800_to_2500_nm": 41}, "structure": {"cell": {"a": 4.066, "c": 8.796}, "sites": [["Y", "1a", 0, 0, 0], ["Pt", "1b", 0, 0, 0.5], ["Pt", "2h", 0.5, 0.5, 0.1509], ["Ga", "4i", 0, 0.5, 0.3233]], "relaxed_in": "r²SCAN", "starting_structure": "a guess, made by putting other elements into a known structure and scaling its cell"}, "ground_state": {"method": "r²SCAN", "program": "dft", "energy_above_hull_meV_per_atom": 42, "magnetic_order": "none"}, "notes_on_the_results": {"notes": ["The free electrons' plasma energy is 6.06 eV (6.5 across c and 5.2 along c). The plasmon is given for light polarised across c, where the crystal conducts best. That polarisation's ε₁ first rises through zero at 2.78 eV, but with an ε₂ of 7.6 that is too damped to count as a plasmon. The lowest zero that is sharp, or has little loss, is the plasmon at 15.00 eV. By axis, the lowest plasmons are: none under 8 eV (a zero at 2.78 eV is too damped) across c and 6.10 eV (a zero at 2.87 eV is too damped) along c.", "Up to 8 eV, the mean ε₂ of the transitions between bands has local peaks of 11 at 3.3 eV and 5.7 at 6.9 eV. For light polarised across c, the ε₂ of the transitions between bands is already over 1 at 0.3 eV, the lowest energy that is looked at, so no onset is given. A clear window, in which it stays under 1 just above the plasmon, is looked for only where the plasmon lies under 5 eV.", "At 633 nm, depending on the polarisation, it reflects 68% across c and 77% along c, a contrast of 9 points.", "Between 0.5 and 5 eV, a small sphere of it in water absorbs with its most prominent peak at 2.69 eV, where its cross-section for each volume is 39 μm² per μm³ and ε is −3.3 + 6.0i for the polarisation that absorbs most. By 5 eV that cross-section has risen further, to 78. The sphere's plasmon needs ε₁ near −3.5 and a small ε₂.", "From 6.73 eV to 7.15 eV, ε₁ is negative for one polarisation and positive for another, and that is the widest of several such stretches. But to count as hyperbolic it has to be larger in size than ε₂ in both, and no such range is 0.05 eV wide. Within that stretch it comes nearest at 7.00 eV, where ε is −0.91 + 5.2i across c and 1.2 + 6.6i along c."]}, "run_times": {"this_property": ["r²SCAN single point with independent-particle optics (8 atoms, 432 k-points, 125 bands, k·p interpolation between the k-points): 78 s on 4 vCPUs (AMD EPYC)."]}}